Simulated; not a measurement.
{"title": "Selective deposition: RuO₄ [ruthenium tetroxide] on a layer of the inhibitor iPrOH [isopropanol] on bare Cu(111)", "layer": {"each_molecule_binds_by": "iPrOH → C₃H₇O* + ½ H₂", "molecules_in_the_full_cell": 5, "molecules_per_nm2": 3.4, "note": "The layer is taken as given here, whether or not it would form and last at a process's temperature."}, "notation": "A star marks what is bound to the surface, and an inhibitor's group is written as its formula in square brackets.", "series": [{"series": "Selective deposition: RuO₄ [ruthenium tetroxide] on a layer of iPrOH [isopropanol] on each surface", "what_changes": "the surface"}, {"series": "Selective deposition: each precursor on a layer of iPrOH [isopropanol] on bare Cu(111)", "what_changes": "the precursor"}, {"series": "Selective deposition: RuO₄ [ruthenium tetroxide] on a layer of each inhibitor on bare Cu(111)", "what_changes": "the inhibitor"}], "method": {"slab": "The slab was cut from the bulk crystal, with 4 atomic layers. The lowest 2 are held at the bulk's places. Its pattern was then repeated in a wider cell. Learned potentials proposed the layer's packing. For this record DFT relaxed all but the 54 held atoms of the slab's 163 (Cu₁₀₈C₁₅H₃₅O₅), in a periodic cell of 13.08 by 13.08 Å at 120° (1.48 nm²) that is 22.5 Å high. Those atoms and that height are the full layer's.", "dft": "Plane-wave PAW DFT, with a cutoff of 540 eV (around which the plane waves fade out), a 2×2 mesh of k-points shifted from Γ by 0.5 and 0.5 of a step, Gaussian smearing of 0.2 eV and a dipole correction. Each gas is one molecule in a box, at the same cutoff. Structures were converged on r²SCAN+rVV10's own forces, to 0.05 eV/Å, or at worst 0.1, unless a doubt says otherwise, by our optimiser, in which a learned potential only chooses the next point. Each energy is then a single point with a search for lower electronic states, magnetic ones included. The values in optB88-vdW and rev-vdW-DF2 are such single points on r²SCAN+rVV10's structures, and not those methods' own minima or saddles.", "search": "The structures were proposed by the potential PET-MAD (PET-MAD-S 1.6, learned from r²SCAN without spin), with D3(BJ) added. For binding, the whole precursor was dropped on the layer from up to 32 starts, and the lowest were briefly annealed with the layer. A reaction's own start counts as bound too, unless the potential's way in to it has a hump that would hinder it. A lower start behind such a hump is noted, or listed as a reaction if it binds by over 1.8 eV. Each search's energies count from the lowest, in DFT, of a few forms of the layer alone, among them any lower one that it had itself made. These reactions were searched, unless a note says otherwise: the sort that is fastest on the clean face and up to two others, at the roomiest places that the layer leaves, and the likeliest of a few sorts of attack on the inhibitor. For each, the precursor was lowered into the layer from up to 32 starts, held with its bonds half made, and annealed. The lowest structures were climbed to saddles, or scanned along those bonds. Where the top was low, the precursor was also drawn back out by stages, to look for a higher point on its way in. DFT then converged the best path's top and its products, but didn't follow the path between them. A saddle has a negative curvature in DFT along the reacting bonds, and may have soft unstable motions besides. Where none was reached, the top is a structure that springs held, without the springs' energy, which can lie above or below the true saddle. Where the way in has a top too, the values are for the one whose free energy at 500 K is estimated to be higher, and each rate takes whichever is higher by its own method and temperature. A second learned potential also annealed some of the best structures, and its structure is used where DFT found that clearly lower. A lower pose or path, or another reaction altogether, may exist.", "states": "All of these are r²SCAN+rVV10's, unless a key names another method. An atom's number is its place in the cell, and a bonded neighbour is any atom within about 1.3 times the sum of the covalent radii, which at a saddle can be a mere contact. Energies count from the surface before the step, with any arriving gas far away. Atoms' moments are Hirshfeld's. The dipole is the whole cell's, and is positive where its positive end is on top. The room above a site is the mean distance to the inhibitors' nearest heavy atom from points 1.5, 3 and 4.5 Å above it, each counted up to 6 Å. Positions are those of the precursor and the atoms that hold it, with the vacuum along +z.", "rates": "Rates are by transition-state theory, from each named method's energies on r²SCAN+rVV10's structures, with a value for each temperature. The spread is the range of the methods' logarithms. rev-vdW-DF2 and optB88-vdW are close kin, so their agreement shows little. Gases are ideal, with their translation, rigid rotation, symmetry number and spin. Vibrations from the clean face are r²SCAN+rVV10's harmonic ones for the same sort of state without the inhibitor, so they leave out any entropy that crowding takes. Estimated vibrations come from a rule of ours, which turns a gas's rigid motions into soft vibrations and is fitted to calculated ones, so their prefactors are only typical ones. On 919 calculated states, most of them outside that fit, it misses the free energy's thermal part by 12% on average (about 13-fold in a rate at 280 °C), and by far more with bulky ligands, so it's shifted to match a like calculated state where there is one. Every site is taken to cover 0.2 nm², to match the calculated one, to ignore its neighbours and to trap each molecule that strikes it while it's empty. Desorption follows from that by detailed balance. “At once” marks a constant over kT/h, about 10¹³ s⁻¹, where this theory fails and no spread is given. A reaction's rate is how fast an unreacted site is converted for good, if that were its only reaction. A product can fall back until its by-product leaves, or until a further step uses it up, which is assumed to take a second. Only the time that a site spends unreacted is counted, so a rate can exceed that step's. The rate includes the wait for a molecule, so it can't exceed the collisions, and methods that all reach that limit may still differ on the barrier. Tunnelling, other conformers and a weakly bound molecule's free gliding are left out, so the spread isn't the whole error. These are single steps on an ideal face, and not rates of growth."}, "known_errors": ["This method's transition states missed our check against measurements: r²SCAN+rVV10 put 18 of 19, mostly of small molecules on silicon and metals, lower against the gas than experiments do, and was off by 0.38 eV on average (76% of their mean size, or 3.7 decades in a rate at 250 °C), and rev-vdW-DF2 by 0.30 eV (59%). A second check judged r²SCAN+rVV10's mean errors by pass marks that we fixed beforehand. Its measurements are mostly of small molecules, and its desorptions mostly of weakly bound ones, near 200 K. The 55 free-energy barriers to desorption from metals were 22% off, mostly too high, which passes, but is no better than guessing one value for all (rev-vdW-DF2 was 30% off, mostly too low, and misses). Without Au and Ag r²SCAN+rVV10's error is 32%, which would miss. The 31 on bare oxides and graphite were 18% off, which passes (rev-vdW-DF2 was 29% off, and misses). The 20 prefactors of desorption were 1.5 decades off, mostly too high, which only just passes, but is no better than guessing one value for all. The 16 free-energy barriers to a first reaction on metals were 26% off, mostly too low, which misses (rev-vdW-DF2 was 26% off, mostly too low, and misses). The 14 free-energy barriers to a layer's decomposition on metals were 51% off, mostly too high, which misses, and is no better than guessing one value for all (rev-vdW-DF2 was 50% off, and misses). The worst was four times too high, in a perfect layer that left its fragments no free site, and 3 more layers gave no value. The 10 chances that a precursor reacts at a collision were 4.2 decades off, too high in 8, which misses, and is no better than guessing one value for all (rev-vdW-DF2 was 4.0 decades off, too high in 8, and misses). About half of those references are our estimates from the dose that saturates a face, whereas the calculation is for its best site. The 12 chances that H₂ or CH₄ reacts at a collision with a metal were 1.6 decades off, too high in 12, which passes (rev-vdW-DF2 was 1.0 decades off, too high in 10, and passes). The 43 full layers' densities were 27% off, which misses. On metals the outcome was right for 42 of 43 molecules that react on heating, and 18 of 27 that leave whole, which misses. Another 5 of its slowest cases hadn't ended. No rate was checked for a precursor of Mo, Ru or Hf, on a native oxide, or for any precursor on a layer.", "The layer is one packing in a small periodic cell, on an ideal slab, and a missing molecule repeats in every cell. A real layer has a range of gaps, and boundaries and dirt, and can spread aside to make room. A co-reactant can also change it, as by hydrolysing a silane's remaining ligands. So these numbers don't say whether a real film grows. No barrier in a layer has been checked against a measurement.", "Forty cases on layers were searched again, from another seed and with twice the effort. In r²SCAN+rVV10, 76 bound states moved by 0.06 eV on average (5% of the binding), and three were lower by 0.2 to 0.9 eV. 126 reactions' tops moved by 0.15 eV (13% of their mean distance from the gas's level): 12 were lower by 0.2 to 1.3 eV, and 14 higher by 0.2 to 1.0. So the fastest rate at 250 °C moved over a hundredfold on 17 of 75 faces. Both searches share their potentials and their rules for sites, and can miss the same path.", "Outside the rates, energies are electronic ones, extrapolated to no smearing, with no zero-point, thermal or entropy terms and no spin–orbit coupling. They hold for this slab and coverage, and the slab's size wasn't varied for this case.", "These are calculated steps on ideal slabs, and no forecast of whether or where a film grows, even where the methods agree. A rule that we built on such steps called 22 of 50 published cases of selective deposition rightly (44%), where always saying “no selectivity” gets 25."], "on_the_full_layer": {"the_layer_alone": {"room_above_the_roomiest_site_Å": 3.2, "work_function_eV": 3.33, "dipole_e_Å": 1.33}, "binding": {"doubts": ["Some of these results are doubtful; see the notes after them."], "value": {"quantity": "adsorption energy of the whole precursor, which is negative where it binds", "eV": {"r²SCAN+rVV10": -3.6, "optB88-vdW": -2.79, "rev-vdW-DF2": -2.59}, "agreement": "The slab's 3 methods with dispersion agree on the sign, and span 1.01 eV, or 28% of r²SCAN+rVV10's value."}, "held_by": "bonding of its O to the face's Cu and bonding of its Ru to the face's Cu", "shortest_distances_Å": {"its O to the face's Cu": 1.95}, "height_of_its_Ru_above_the_undisturbed_layer's_highest_heavy_atom_Å": -0.8, "bader_charge_of_the_bound_molecule_e": -2.08, "notes_on_the_results": {"doubts": ["The search moved inhibitors by up to 2.6 Å across the face, and the energies include that. No barrier to those moves was calculated, so the layer may block more than this shows."]}}, "reactions": [{"sort": "scission of its Ru–O bond", "equation": "RuO₄ → RuO₃* + O*", "outcome": "DFT converged a saddle, which in the learned potential leads from the whole precursor to the products.", "doubts": ["Some of these results are doubtful; see the notes after them."], "values": [{"quantity": "energy of the saddle, from the layer and the gas apart", "eV": {"r²SCAN+rVV10": -2.81, "optB88-vdW": -1.91, "rev-vdW-DF2": -1.7}, "agreement": "The slab's 3 methods with dispersion agree on the sign, and span 1.11 eV, or 40% of r²SCAN+rVV10's value."}, {"quantity": "barrier, from the bound precursor to the saddle", "eV": {"r²SCAN+rVV10": 0.79, "optB88-vdW": 0.88, "rev-vdW-DF2": 0.88}, "agreement": "The slab's 3 methods with dispersion span 0.09 eV, or 11% of r²SCAN+rVV10's value."}, {"quantity": "that top less the same reaction's on the clean face, each from its own reactants apart, in its own cell and at its own best site, which needn't be the same one", "eV": {"r²SCAN+rVV10": 0.0, "optB88-vdW": -0.01, "rev-vdW-DF2": 0.09}, "agreement": "The slab's 3 methods with dispersion lie on both sides of zero, and span 0.10 eV."}, {"quantity": "reaction energy with all the products on the surface, from the layer and the gas apart", "eV": {"r²SCAN+rVV10": -3.43, "optB88-vdW": -2.53, "rev-vdW-DF2": -2.34}, "agreement": "The slab's 3 methods with dispersion agree on the sign, and span 1.09 eV, or 32% of r²SCAN+rVV10's value."}], "states": [{"state": "the reaction's top", "energy_eV": -2.81, "lengths_Å": {"Ru164–O166": 2.47, "Ru164–Cu88": 2.86, "O166–Cu86": 1.95}, "height_of_its_Ru_above_the_undisturbed_layer's_highest_heavy_atom_Å": -1.2, "bonded_neighbours_Å": {"Cu86": "O166 1.95, 9 Cu at 2.49 to 2.58", "Cu88": "O165 1.96, 9 Cu at 2.43 to 2.67, Ru164 2.86", "Ru164": "O167 1.70, O168 1.83, O165 1.89, Cu92 2.46, Cu87 2.77, Cu88 2.86", "O166": "Cu91 1.90, Cu87 1.94, Cu86 1.95"}, "bader_charges_e": {"Cu86": 0.26, "Cu88": 0.23, "Ru164": 1.53, "O166": -1.05}, "moments_muB": {"cell": 1.86, "Cu86": 0.01, "Cu88": 0.01, "Ru164": 1.1, "O166": 0.05}, "work_function_eV": 3.98, "dipole_e_Å": 0.79}, {"state": "the products on the surface", "energy_eV": -3.43, "lengths_Å": {"Ru164–O166": 3.96, "Ru164–Cu88": 2.97, "O166–Cu86": 1.87}, "height_of_its_Ru_above_the_undisturbed_layer's_highest_heavy_atom_Å": -1.2, "bonded_neighbours_Å": {"Cu86": "O166 1.87, 9 Cu at 2.45 to 2.60", "Cu88": "O165 2.07, 9 Cu at 2.46 to 2.58, Ru164 2.97", "Ru164": "O167 1.70, O168 1.80, O165 1.88, Cu92 2.45, Cu93 2.70, Cu97 2.92, Cu88 2.97", "O166": "Cu86 1.87, Cu91 1.87, Cu87 1.88"}, "bader_charges_e": {"Cu86": 0.26, "Cu88": 0.19, "Ru164": 1.4, "O166": -1.01}, "moments_muB": {"cell": 1.46, "Cu86": 0.0, "Cu88": 0.02, "Ru164": 0.88, "O166": 0.0}, "work_function_eV": 3.94, "dipole_e_Å": 0.82}], "positions_Å": {"the reaction's top": "Cu85 2.94 5.09 12.25; Cu86 0.76 1.27 12.24; Cu87 2.91 2.55 12.06; Cu88 5.08 3.81 12.09; Cu91 2.92 -0.07 12.23; Cu92 5.08 1.14 11.97; Cu93 7.19 2.47 12.30; Ru164 4.54 1.99 14.22; O165 3.88 3.66 13.62; O166 2.32 1.29 13.42; O167 4.14 0.95 15.51; O168 6.34 2.29 14.06"}, "notes_on_the_results": {"doubts": ["The search moved inhibitors by up to 2.6 Å across the face, and the energies include that. No barrier to those moves was calculated, so the layer may block more than this shows."]}}], "not_searched": ["No further reaction was searched, since in the learned potential the precursor reacts freely with the face itself."], "note_on_the_rates": "The bound precursor hardly leaves at these temperatures, so its metal is taken up however slowly it then reacts.", "rates": {"celsius": [150, 250, 350], "gas_pressure_Pa": 10, "log10_collisions_with_a_site_per_second": [4.3, 4.3, 4.2], "the_whole_molecule": {"vibrations": "estimated", "entropy_of_adsorption_J_per_mol_K_at_250_C_and_1_bar": -172, "desorption": {"log10_prefactor_per_second_at_250_C": 17.0, "arrhenius_activation_energy_eV_at_250_C": {"r²SCAN+rVV10": 3.59, "rev-vdW-DF2": 2.57, "optB88-vdW": 2.77}, "log10_rate_constant_per_second": {"r²SCAN+rVV10": [-25.8, -17.6, -12.0], "rev-vdW-DF2": [-13.7, -7.8, -3.8], "optB88-vdW": [-16.0, -9.7, -5.4], "spread": [12.1, 9.8, 8.2]}}, "log10_share_of_sites_taken_if_it_did_not_react": {"r²SCAN+rVV10": [0.0, 0.0, 0.0], "rev-vdW-DF2": [0.0, 0.0, 0.0], "optB88-vdW": [0.0, 0.0, 0.0], "spread": [0.0, 0.0, 0.0]}}, "reactions": [{"equation": "RuO₄ → RuO₃* + O*", "note": "By r²SCAN+rVV10 at 150 °C its product mostly falls back, so its rate rests on the assumed further step, and would be higher if that is quicker.", "vibrations": "from the clean face and estimated", "over_its_transition_state_from_the_bound_molecule": {"log10_prefactor_per_second_at_250_C": 13.2, "arrhenius_activation_energy_eV_at_250_C": {"r²SCAN+rVV10": 0.84, "rev-vdW-DF2": 0.93, "optB88-vdW": 0.92}, "log10_rate_constant_per_second": {"r²SCAN+rVV10": [3.2, 5.1, 6.4], "rev-vdW-DF2": [2.1, 4.2, 5.7], "optB88-vdW": [2.2, 4.3, 5.7], "spread": [1.1, 0.9, 0.7]}}, "log10_reverse_rate_constant_per_second": {"r²SCAN+rVV10": [5.2, 6.6, 7.5], "rev-vdW-DF2": [4.9, 6.4, 7.3], "optB88-vdW": [5.0, 6.4, 7.4], "spread": [0.3, 0.2, 0.2]}, "log10_rate_of_first_reaching_its_product_per_site_per_second": {"r²SCAN+rVV10": [3.2, 4.2, 4.2], "rev-vdW-DF2": [2.1, 3.9, 4.2], "optB88-vdW": [2.2, 4.0, 4.2], "spread": [1.1, 0.3, 0.0]}, "log10_rate_per_site_per_second": {"r²SCAN+rVV10": [-1.9, -1.4, -1.1], "rev-vdW-DF2": [-2.8, -2.1, -1.7], "optB88-vdW": [-2.8, -2.2, -1.7], "spread": [0.9, 0.8, 0.6]}}]}}, "on_the_layer_with_one_molecule_missing": {"the_layer_alone": {"room_above_the_roomiest_site_Å": 3.2, "work_function_eV": 3.55, "dipole_e_Å": 1.16}, "binding": {"doubts": ["Some of these results are doubtful; see the notes after them."], "value": {"quantity": "adsorption energy of the whole precursor, which is negative where it binds", "eV": {"r²SCAN+rVV10": -3.75, "optB88-vdW": -2.86, "rev-vdW-DF2": -2.69}, "agreement": "The slab's 3 methods with dispersion agree on the sign, and span 1.06 eV, or 28% of r²SCAN+rVV10's value."}, "held_by": "bonding of its O to the face's Cu and bonding of its Ru to the face's Cu", "shortest_distances_Å": {"its O to the face's Cu": 1.95}, "height_of_its_Ru_above_the_undisturbed_layer's_highest_heavy_atom_Å": -0.8, "bader_charge_of_the_bound_molecule_e": -2.07, "notes_on_the_results": {"doubts": ["The search moved inhibitors by up to 1.6 Å across the face, and the energies include that. No barrier to those moves was calculated, so the layer may block more than this shows."]}}, "reactions": [{"sort": "scission of its Ru–O bond", "equation": "RuO₄ → RuO₃* + O*", "outcome": "DFT converged a saddle, which in the learned potential leads from the whole precursor to the products. On the way in between the inhibitors, the potential found no hump that lay above both its own top of the reaction and a level 1.1 eV under the gas.", "values": [{"quantity": "energy of the saddle, from the layer and the gas apart", "eV": {"r²SCAN+rVV10": -3.08, "optB88-vdW": -2.22, "rev-vdW-DF2": -2.06}, "agreement": "The slab's 3 methods with dispersion agree on the sign, and span 1.02 eV, or 33% of r²SCAN+rVV10's value."}, {"quantity": "barrier, from the bound precursor to the saddle", "eV": {"r²SCAN+rVV10": 0.67, "optB88-vdW": 0.65, "rev-vdW-DF2": 0.63}, "agreement": "The slab's 3 methods with dispersion span 0.04 eV, or 6% of r²SCAN+rVV10's value."}, {"quantity": "that top less the same reaction's on the clean face, each from its own reactants apart, in its own cell and at its own best site, which needn't be the same one", "eV": {"r²SCAN+rVV10": -0.27, "optB88-vdW": -0.32, "rev-vdW-DF2": -0.27}, "agreement": "The slab's 3 methods with dispersion agree on the sign, and span 0.05 eV, or 19% of r²SCAN+rVV10's value."}, {"quantity": "reaction energy with all the products on the surface, from the layer and the gas apart", "eV": {"r²SCAN+rVV10": -3.38, "optB88-vdW": -2.55, "rev-vdW-DF2": -2.37}, "agreement": "The slab's 3 methods with dispersion agree on the sign, and span 1.01 eV, or 30% of r²SCAN+rVV10's value."}], "notes": ["In rev-vdW-DF2 the atoms' moments differ much from r²SCAN+rVV10's in the reaction's top."], "states": [{"state": "the reaction's top", "energy_eV": -3.08, "lengths_Å": {"Ru153–O155": 2.53, "Ru153–Cu94": 2.62, "O155–Cu100": 1.91}, "height_of_its_Ru_above_the_undisturbed_layer's_highest_heavy_atom_Å": -1.2, "bonded_neighbours_Å": {"Cu94": "O154 1.92, 9 Cu at 2.37 to 2.66, Ru153 2.62", "Cu100": "O155 1.91, 9 Cu at 2.45 to 2.62", "Ru153": "O156 1.69, O154 1.86, O157 1.87, Cu82 2.58, Cu94 2.62, Cu83 2.66", "O155": "Cu100 1.91, Cu82 1.93, Cu99 1.93"}, "bader_charges_e": {"Cu94": 0.19, "Cu100": 0.25, "Ru153": 1.5, "O155": -1.03}, "moments_muB": {"cell": 1.52, "Cu94": 0.02, "Cu100": 0.0, "Ru153": 0.92, "O155": 0.04}, "work_function_eV": 4.13, "dipole_e_Å": 0.67}, {"state": "the products on the surface", "energy_eV": -3.38, "lengths_Å": {"Ru153–O155": 3.94, "Ru153–Cu94": 2.67, "O155–Cu100": 1.86}, "height_of_its_Ru_above_the_undisturbed_layer's_highest_heavy_atom_Å": -1.1, "bonded_neighbours_Å": {"Cu94": "O154 1.94, 9 Cu at 2.47 to 2.58, Ru153 2.67", "Cu100": "O155 1.86, 9 Cu at 2.42 to 2.63", "Ru153": "O156 1.71, O154 1.79, O157 1.81, Cu83 2.53, Cu94 2.67, Cu98 2.71", "O155": "Cu100 1.86, Cu82 1.88, Cu99 1.89"}, "bader_charges_e": {"Cu94": 0.23, "Cu100": 0.26, "Ru153": 1.46, "O155": -1.01}, "moments_muB": {"cell": 1.65, "Cu94": 0.04, "Cu100": 0.0, "Ru153": 0.96, "O155": 0.01}, "work_function_eV": 4.19, "dipole_e_Å": 0.61}], "positions_Å": {"the reaction's top": "Cu82 11.65 4.95 12.16; Cu83 11.65 2.48 12.20; Cu94 9.33 3.76 11.95; Cu98 9.44 1.23 12.25; Cu99 9.44 6.33 12.19; Cu100 11.64 7.54 12.27; Ru153 10.61 3.83 14.24; O154 8.88 4.30 13.74; O155 10.92 6.21 13.43; O156 11.54 4.26 15.58; O157 10.50 2.02 13.78"}}], "not_searched": ["No further reaction was searched, since in the learned potential the precursor reacts freely with the face itself."], "note_on_the_rates": "The bound precursor hardly leaves at these temperatures, so its metal is taken up however slowly it then reacts.", "rates": {"celsius": [150, 250, 350], "gas_pressure_Pa": 10, "log10_collisions_with_a_site_per_second": [4.3, 4.3, 4.2], "the_whole_molecule": {"vibrations": "estimated", "entropy_of_adsorption_J_per_mol_K_at_250_C_and_1_bar": -172, "desorption": {"log10_prefactor_per_second_at_250_C": 17.0, "arrhenius_activation_energy_eV_at_250_C": {"r²SCAN+rVV10": 3.73, "rev-vdW-DF2": 2.68, "optB88-vdW": 2.85}, "log10_rate_constant_per_second": {"r²SCAN+rVV10": [-27.5, -19.0, -13.2], "rev-vdW-DF2": [-14.9, -8.8, -4.6], "optB88-vdW": [-17.0, -10.4, -6.1], "spread": [12.6, 10.2, 8.6]}}, "log10_share_of_sites_taken_if_it_did_not_react": {"r²SCAN+rVV10": [0.0, 0.0, 0.0], "rev-vdW-DF2": [0.0, 0.0, 0.0], "optB88-vdW": [0.0, 0.0, 0.0], "spread": [0.0, 0.0, 0.0]}}, "reactions": [{"equation": "RuO₄ → RuO₃* + O*", "note": "By r²SCAN+rVV10 at 150 °C its product mostly falls back, so its rate rests on the assumed further step, and would be higher if that is quicker, as when its parts move apart on the metal or one of them desorbs.", "vibrations": "from the clean face and estimated", "over_its_transition_state_from_the_bound_molecule": {"log10_prefactor_per_second_at_250_C": 13.2, "arrhenius_activation_energy_eV_at_250_C": {"r²SCAN+rVV10": 0.71, "rev-vdW-DF2": 0.68, "optB88-vdW": 0.69}, "log10_rate_constant_per_second": {"r²SCAN+rVV10": [4.7, 6.3, 7.4], "rev-vdW-DF2": [5.1, 6.7, 7.7], "optB88-vdW": [5.0, 6.5, 7.6], "spread": [0.4, 0.4, 0.3]}}, "log10_reverse_rate_constant_per_second": {"r²SCAN+rVV10": [8.9, 9.6, 10.0], "rev-vdW-DF2": [8.7, 9.4, 9.9], "optB88-vdW": [8.6, 9.3, 9.8], "spread": [0.3, 0.3, 0.2]}, "log10_rate_of_first_reaching_its_product_per_site_per_second": {"r²SCAN+rVV10": [4.2, 4.2, 4.2], "rev-vdW-DF2": [4.2, 4.3, 4.2], "optB88-vdW": [4.2, 4.3, 4.2], "spread": [0.0, 0.1, 0.0]}, "log10_rate_per_site_per_second": {"r²SCAN+rVV10": [-4.2, -3.2, -2.6], "rev-vdW-DF2": [-3.6, -2.8, -2.2], "optB88-vdW": [-3.6, -2.8, -2.2], "spread": [0.6, 0.4, 0.4]}}]}}, "run_times": ["annealing of the layer with the learned potential PET-MAD and D3(BJ), 2 runs (152 to 163 atoms): 599 to 608 s each on 16 vCPUs (AMD EPYC).", "search for the precursor's poses on the layer with the learned potential PET-MAD and D3(BJ), 2 runs (157 to 168 atoms): 845 to 1,157 s each on 16 vCPUs (AMD EPYC, Intel Xeon).", "search for the precursor's reaction in the layer with the learned potential PET-MAD and D3(BJ), 2 runs (157 to 168 atoms): 3,325 to 4,125 s each on 16 vCPUs (AMD EPYC).", "r²SCAN+rVV10 relaxation of a molecule in the DFT code, with the learned potential PET-MAD choosing the steps (5 atoms): 27 s on 8 vCPUs (AMD EPYC).", "r²SCAN+rVV10 single point of a molecule in the DFT code, with a search for lower electronic states (5 atoms): 35 s on 8 vCPUs (AMD EPYC).", "r²SCAN+rVV10 relaxation, with the learned potential PET-MAD choosing the steps, 10 runs (152 to 168 atoms): 82 to 3,584 s each on 16 vCPUs (AMD EPYC, Intel Xeon).", "anneals by molecular dynamics, and relaxations with a learned potential, and not DFT, 5 runs (157 to 168 atoms): 76 to 314 s each on one shared H100.", "r²SCAN+rVV10 single point, with a search for lower electronic states, 8 runs (152 to 168 atoms): 860 to 3,842 s each on 16 vCPUs (AMD EPYC, Intel Xeon).", "r²SCAN+rVV10 search for a saddle in the DFT code, with the learned potential PET-MAD choosing the steps, 3 runs (157 to 168 atoms): 428 to 1,574 s each on 16 vCPUs (AMD EPYC, Intel Xeon).", "r²SCAN+rVV10 search for a saddle in the DFT code, with the learned potential PET-MAD choosing the steps, 2 runs (157 to 168 atoms): 1,503 to 1,536 s each on 32 vCPUs (AMD EPYC, Intel Xeon).", "r²SCAN+rVV10 single point, with a search for lower electronic states, 4 runs (157 to 168 atoms): 511 to 1,406 s each on 32 vCPUs (AMD EPYC, Intel Xeon).", "r²SCAN+rVV10 relaxation, with the learned potential PET-MAD choosing the steps, 2 runs (157 to 168 atoms): 902 to 3,554 s each on 32 vCPUs (AMD EPYC, Intel Xeon).", "rev-vdW-DF2 single point, with a search for lower electronic states, 4 runs (152 to 168 atoms): 671 to 2,133 s each on 16 vCPUs (AMD EPYC, Intel Xeon).", "optB88-vdW single point, with a search for lower electronic states, 4 runs (152 to 168 atoms): 763 to 2,313 s each on 16 vCPUs (AMD EPYC, Intel Xeon).", "rev-vdW-DF2 single point of a molecule in the DFT code, with a search for lower electronic states (5 atoms): 14 s on 8 vCPUs (AMD EPYC).", "optB88-vdW single point of a molecule in the DFT code, with a search for lower electronic states (5 atoms): 13 s on 8 vCPUs (AMD EPYC).", "rev-vdW-DF2 single point, with a search for lower electronic states, 4 runs (157 to 168 atoms): 512 to 655 s each on 32 vCPUs (AMD EPYC).", "optB88-vdW single point, with a search for lower electronic states, 4 runs (157 to 168 atoms): 523 to 1,967 s each on 32 vCPUs (AMD EPYC, Intel Xeon)."]}